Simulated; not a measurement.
{"property": "binding of a point defect to a dislocation", "host": "GaN", "host_structure": "wurtzite", "dislocation": "perfect basal screw dislocation", "burgers_vector": "1/3⟨11-20⟩, 3.18 Å long", "line": "⟨11-20⟩", "form": "shuffle set, in the middle of a six-membered ring (rings as seen along the line)", "defect": "Si in place of Ga", "series": ["Substitutes for Ga, and its vacancy, at the perfect basal screw dislocation (shuffle set) in GaN, by defect", "Si in place of Ga at the dislocations of GaN, by dislocation"], "definition": "The defect's energy in the perfect crystal less that at its best place found at the core, each over the same cell without it, so that a positive value means attraction. The defect is defined by the atoms added and removed, and may take any shape. The main value has the Fermi level at the middle of each method's own gap, and on each side the charge that HSE06 makes stable there, among those found. The cores' own bands keep their filling.", "cell": "A periodic cell of 576 atoms, 12.7 Å long along the line, has two straight dislocations of opposite sign. Each lies 16 Å from the nearest other, and the cell was strained to cancel its mean stress, except along the line. They were begun undissociated, and the cell is too small for widely split partials. One dislocation takes the defect.", "method": "Plane-wave PAW DFT in our DFT code, at 0 K, with no vibrations or spin–orbit coupling. Every run has a cutoff of 330 eV (the middle of its fade, and below the program's default for many elements) and Gaussian smearing of 0.01 eV. r²SCAN relaxed the structures, at its own lattice. The values in HSE06 and a dielectric-dependent r²SCAN hybrid (18.4% exact exchange, which is 1/ε∞ in r²SCAN) are single points on those. Each supercell's energy follows our DFT code's search for lower electronic states, magnetic ones included. The reference is a perfect supercell of 576 atoms with the same length along the line. Forces are under 0.02 eV/Å, at the k-point (¼, ¼, ¼). Charged cells have Kumagai and Oba's correction, with r²SCAN's static permittivity (a mean of 9.9), and the two cells are aligned by the potential at the atoms farthest from the cores. A charge counts only where our own test finds its carriers bound to the defect, and not spread through the cell or along a core. A carrier that only a hybrid's own relaxation would trap is missed.", "search": "At the core the learned potential PET-MAD made 57 relaxations, from unlike sites and from random leaps. At each charge of the main search another learned potential relaxed 34 starts. DFT relaxed 18 structures: the lowest of those and some sites picked for their strain or bonding, and at other charges its own lowest and some with a bond opened. The perfect crystal was searched likewise, with 3 in DFT.", "known_errors": "This kind of calculation missed its small check against measurements. In Si, r²SCAN binds neutral O 44% and neutral B 90% more strongly than measured, and neutral Au 53% more weakly, though measurements average over sites. A weaker check of sites, mostly against images of nitride alloys, passed with 9 of 10: in eight cases in GaN, AlN and diamond (four from one experiment) r²SCAN puts the solute on the observed side of the core, as its size alone would, and in GaN it picks the dislocation that gathers more Al, but not the one that gathers more Mg. Binding energies in other hosts, and the charge levels, are unchecked. In 15 repeats, a cell with 1.8 times the atoms changed r²SCAN's binding by 0.025 eV (3%) on average, and by up to 0.08 eV (20%) for a charged dopant in GaAs. In 5, a longer line changed it by 0.016 eV (1%) on average. In 29 random cases, two searches from different seeds, one twice as wide and neither with exchanges of atoms, gave main values within 0.05 eV in 25. For a vacancy and an interstitial in SiC they differed by 0.6 and 0.7 eV (19 and 66%). In 6 cases the energy at some charge differed by over 0.1 eV, so the other charges and the levels are less sure. On 67 bindings in 14 semiconductors, r²SCAN in VASP differed by 0.024 eV (2%) on average, and at most by 0.18 eV (43%), for Cu in InP. That leaves out five in which VASP ended in another spin state, and those in which it gave no value. In 58 tests of r²SCAN, PBEsol and RPBE on small cells, these settings gave forces within 0.5% of those at 600 eV with the default cores.", "charge": {"at_the_core": 1, "in_the_perfect_crystal": 1}, "binding_energy_eV": {"r²SCAN": 0.11, "HSE06": 0.11, "dielectric-dependent r²SCAN hybrid": 0.12}, "agreement": "All find attraction. They span 0.01 eV, or 9% of their mean size.", "by_charge": {"+1": {"r²SCAN at the core": "4 N at 1.75–1.82 Å, 0.0 μB", "r²SCAN in the perfect crystal": "4 N at 1.78–1.79 Å, 0.0 μB", "binding_eV": {"r²SCAN": 0.11, "HSE06": 0.11}}, "0": {"r²SCAN at the core": "3 N at 1.65–1.77 Å, 1.0 μB, but not stable while the clean core is neutral, so the core itself may hold these carriers", "r²SCAN in the perfect crystal": "leaves electrons in a band"}, "−1": {"r²SCAN at the core": "3 N at 1.66–1.83 Å, 0.0 μB, but not stable while the clean core is neutral, so the core itself may hold these carriers", "r²SCAN in the perfect crystal": "leaves electrons in a band"}, "−3": {"r²SCAN at the core": "leaves electrons in a band", "r²SCAN in the perfect crystal": "not calculated"}}, "charge_levels": {"about": "Transitions between the charges that count, in eV above the perfect crystal's valence edge, so with no shallow, hydrogen-like ones. HSE06 has only the charges that r²SCAN makes stable in or near its gap, at the core or in the crystal. The core's are given only within the window in which the clean core stays neutral, as judged by the clean array's bands and by opening a bond to trap two carriers, with like trials of one. Here it's narrowed by a deeper trap, which separate runs found by relaxing a guest's charged form without the guest.", "r²SCAN": {"crystal's_gap": 2.37, "in_the_perfect_crystal": "none found", "window": [0.16, 2.15], "at_the_core": "none found", "binding_eV_with_the_Fermi_level_at_the_window's_ends": [0.11, 0.11]}, "HSE06": {"crystal's_gap": 3.21, "in_the_perfect_crystal": "none found", "window": [0.24, 2.98], "at_the_core": "none found", "binding_eV_with_the_Fermi_level_at_the_window's_ends": [0.11, 0.11]}}, "by_place": {"about": "r²SCAN's binding at each unlike place that it relaxed, with the charge +1 there and in the perfect crystal.", "columns": ["x from the core's middle (Å)", "y", "the clean site's volume (% over the crystal's)", "nearest atoms", "binding (eV)"], "rows": [[-3.6, 1.8, 0.1, "4 N at 1.75–1.82 Å", 0.11], [2.0, -3.4, -0.1, "4 N at 1.76–1.82 Å", 0.04], [7.5, -8.6, 0.0, "4 N at 1.78 Å", 0.01, "between the dislocations"], [-0.8, -3.4, 0.8, "4 N at 1.76–1.81 Å", -0.01], [2.0, 1.8, -0.8, "4 N at 1.78–1.80 Å", -0.05], [-0.8, 1.8, 2.1, "4 N at 1.72–1.90 Å", -0.35], [1.1, -0.9, 2.1, "4 N at 1.74–1.86 Å", -0.54]]}, "structures_in_r²SCAN": {"about": "Of the main states. Atoms are given in Å from the guest, with z along the line, and at the core y normal to (0001). The crystal's nearest neighbours are 1.95 Å apart. A Löwdin charge depends on its basis, and suits only a comparison of the two places.", "clean_core": {"period_ang": 3.18, "in_6.37_ang_of_line": {"rings_of_3_4_5_or_7_atoms": {}, "atoms_without_their_four_usual_neighbours": {}}, "shortest_and_longest_bonds_ang": {"Ga–N": [1.9, 2.14]}, "least_and_greatest_bond_angle_deg": [91, 130]}, "at_the_core": {"ang_from_the_core's_middle": 4.0, "clean_site's_Voronoi_volume_percent_over_the_crystal's": 0.1, "clean_site's_neighbours": {"N": 4}, "electron's_potential_energy_at_the_clean_site_over_the_far_atoms'_eV": 0.03, "nearest_atoms": "4 N at 1.75–1.82 Å", "ang_off_its_site": 0.02, "host_atoms_that_moved_over_0.3_bonds": 0, "Lowdin_charge_e": 1.45, "moment_added_to_the_cell_muB": 0.0, "charge_correction_eV": 0.09, "atoms": ["Si 0.00 0.00 0.00", "N 1.63 -0.63 -0.10", "N -0.87 -0.60 -1.41", "N 0.03 1.79 -0.13", "N -0.85 -0.58 1.50", "Ga -0.88 -2.60 -1.15", "Ga 2.79 -0.01 1.31", "Ga -0.90 2.57 1.46", "Ga -2.75 0.01 -1.47", "Ga 0.02 0.02 -3.17", "Ga 0.02 0.02 3.18", "Ga 1.88 2.55 -0.33", "Ga -2.75 0.02 1.67", "Ga 1.84 -2.58 0.58", "Ga -0.90 2.58 -1.73", "N 0.04 -3.26 0.47", "Ga -0.88 -2.58 1.99", "Ga 2.85 0.02 -1.95"]}, "in_the_perfect_crystal": {"nearest_atoms": "4 N at 1.78–1.79 Å", "ang_off_its_site": 0.0, "host_atoms_that_moved_over_0.3_bonds": 0, "Lowdin_charge_e": 1.46, "moment_added_to_the_cell_muB": 0.0, "charge_correction_eV": 0.1, "atoms": ["Si 0.00 0.00 0.00", "N 1.68 -0.59 0.00", "N -0.84 -0.59 -1.46", "N -0.84 -0.59 1.46", "N 0.00 1.79 0.00", "Ga 1.84 2.57 0.00", "Ga -0.92 2.57 -1.60", "Ga -0.92 2.57 1.60", "Ga 1.82 -2.60 0.00", "Ga -0.91 -2.60 -1.57", "Ga -0.91 -2.60 1.57", "Ga 2.74 0.01 -1.60", "Ga 2.74 0.01 1.60", "Ga -2.76 0.01 -1.57", "Ga -2.76 0.01 1.57", "Ga 0.02 0.01 -3.18", "Ga 0.02 0.01 3.18", "N 0.00 -3.25 0.00"]}}, "run_times": ["r²SCAN relaxation of the host alone in the dipole's cell, with a search for lower electronic states, in our DFT code (576 atoms): 417 s on 32 vCPUs (AMD EPYC).", "a search of a defect's sites and shapes, with the learned potential PET-MAD, 2 runs (576 atoms): 191 to 268 s each on 16 vCPUs (AMD EPYC, Intel Xeon).", "r²SCAN relaxation of the defect in the dipole's cell, with a search for lower electronic states, in our DFT code, 18 runs (576 atoms): 28 to 77 s each on one H100.", "relaxations with a learned potential, and not DFT, 7 runs (576 atoms): 5 to 10 s each on one shared H100.", "r²SCAN relaxation of the host after the guest has left, in the dipole's cell, with a search for lower electronic states, in our DFT code, 3 runs (576 atoms): 32 to 36 s each on one H100.", "HSE06 single point of the defect in the dipole's cell, with a search for lower electronic states, in our DFT code, 2 runs (576 atoms): 62 to 63 s each on one H100.", "HSE06 single point of the host alone in the dipole's cell, with a search for lower electronic states, in our DFT code (576 atoms): 57 s on one H200.", "r²SCAN relaxation of carriers that the clean core traps, in the dipole's cell, with a search for lower electronic states, in our DFT code, 4 runs (576 atoms): 450 to 2,179 s each on 32 vCPUs (AMD EPYC, Intel Xeon).", "dielectric-dependent r²SCAN hybrid single point of the defect in the dipole's cell, with a search for lower electronic states, in our DFT code (576 atoms): 77 s on one H100.", "dielectric-dependent r²SCAN hybrid single point of the host alone in the dipole's cell, with a search for lower electronic states, in our DFT code (576 atoms): 71 s on one H200.", "r²SCAN relaxation of the host alone in the perfect supercell, with a search for lower electronic states, in our DFT code (576 atoms): 513 s on 32 vCPUs (AMD EPYC).", "r²SCAN relaxation of the defect in the perfect supercell, with a search for lower electronic states, in our DFT code, 3 runs (576 atoms): 31 to 36 s each on one H100.", "HSE06 single point of the defect in the perfect supercell, with a search for lower electronic states, in our DFT code (576 atoms): 62 s on one H100.", "HSE06 single point of the host alone in the perfect supercell, with a search for lower electronic states, in our DFT code (576 atoms): 57 s on one H200.", "dielectric-dependent r²SCAN hybrid single point of the defect in the perfect supercell, with a search for lower electronic states, in our DFT code (576 atoms): 77 s on one H100.", "dielectric-dependent r²SCAN hybrid single point of the host alone in the perfect supercell, with a search for lower electronic states, in our DFT code (576 atoms): 70 s on one H200."]}